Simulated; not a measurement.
{"formula": "CaNbO3", "space_group": "P-1", "property": "band gap", "method": {"name": "HSE06, without phonons or spin–orbit coupling, but for the values that name the coupling", "program": "dft", "known_error": "In our tests on 150 semiconductors to which it gave 1 to 4 eV, HSE06 missed the measured gap by 0.3 eV on average, and was up to about 1 eV too narrow in ionic ones."}, "notes": ["Coordinates of k are in the reciprocal axes of the conventional cell."], "caution": "The crystal's structure or ground state is in some doubt; see the notes after the results.", "structure": {"cell": {"a": 5.276, "b": 5.359, "c": 5.933, "alpha": 67.49, "beta": 65.05, "gamma": 61.71}, "sites": [["Ca", "2i", 0.1395, 0.148, 0.0768], ["Nb", "2i", 0.3634, 0.3621, 0.4702], ["O", "2i", 0.0414, 0.484, 0.2752], ["O", "2i", 0.3052, 0.9265, 0.7113], ["O", "2i", 0.4588, 0.7213, 0.2429]], "relaxed_in": "r²SCAN", "starting_structure": "a calculated one from the Alexandria database"}, "values": {"band_gap_eV": 1.88, "gap_type": "direct", "valence_top_at": "zone-boundary point k = (0, 0, 0.5)", "conduction_bottom_at": "zone-boundary point k = (0, 0, 0.5)", "least_direct_gap_eV": 1.88, "band_gap_with_spin_orbit_eV": 1.88}, "ground_state": {"method": "r²SCAN", "program": "dft", "energy_above_hull_meV_per_atom": 98, "band_gap_eV": 0.99, "magnetic_order": "none"}, "notes_on_the_results": {"notes": ["Spin–orbit coupling doesn't change the gap in r²SCAN on this structure, and so is taken not to change HSE06's.", "The remaining notes are on the crystal's structure and ground state.", "Another structure of this formula, one from the Materials Project in space group Pnma, lies 37 meV per atom below the crystal."]}, "run_times": {"this_property": ["HSE06 single point with band energies (10 atoms, 5×5×5 k-mesh, bands at 7 k-points): 18 s on 16 vCPUs (AMD EPYC).", "r²SCAN+SOC single point with band energies (10 atoms, 5×5×5 k-mesh, with a search for the band edges over many further k-points): 14 s on 16 vCPUs (AMD EPYC).", "Together these used 8.5 vCPU-minutes.", "Of these, the runs added for a study of the band edges with spin–orbit coupling (methods run: r²SCAN+SOC) used 3.7 vCPU-minutes.", "A calculation may also rest on runs that weren't added for it."]}}